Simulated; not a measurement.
{"formula": "Cs4As2O5", "space_group": "Cm", "property": "relaxed structure and formation energy", "method": {"name": "r²SCAN+rVV10", "program": "dft"}, "notes": ["A learned potential took the relaxation's first steps, and DFT finished it. No distortion of lower symmetry was looked for, except any that an order of spins or orbitals brings, so the crystal may be unstable against one.", "The hull is built from a list of measured and predicted phases of these elements, in the same method. Most of those were relaxed by a learned potential and then loosely by DFT, which in a few left the potential's cell as it was.", "A label such as Cs1 counts that element's sites, in the structure's order.", "The formation energy is relative to bcc Cs, grey As and O₂ molecules.", "Our list of phases has no other structure of this formula, so none was compared.", "The gap in r²SCAN+rVV10 is typically 20 to 30% too narrow, by our tests."], "structure": {"cell": {"a": 10.328, "b": 6.735, "c": 7.855, "beta": 100.49}, "sites": [["Cs", "2a", 0, 0, 0], ["Cs", "2a", 0.0038, 0, 0.5076], ["Cs", "2a", 0.33, 0, 0.3359], ["Cs", "2a", 0.6654, 0, 0.6632], ["As", "2a", 0.3665, 0, 0.8376], ["As", "2a", 0.6473, 0, 0.1855], ["O", "2a", 0.5376, 0, 0.9723], ["O", "4b", 0.092, 0.2979, 0.2885], ["O", "4b", 0.3847, 0.2008, 0.707]], "relaxed_in": "r²SCAN+rVV10", "before_relaxation": {"source": "a calculated one from the Alexandria database", "space_group": "Cm", "cell": {"a": 10.805, "b": 6.883, "c": 8.069, "beta": 100.36}, "sites": [["Cs", "2a", 0, 0, 0], ["Cs", "2a", 0, 0, 0.5044], ["Cs", "2a", 0.3273, 0, 0.3407], ["Cs", "2a", 0.668, 0, 0.6638], ["As", "2a", 0.3743, 0, 0.8369], ["As", "2a", 0.6376, 0, 0.1882], ["O", "2a", 0.5431, 0, 0.9673], ["O", "4b", 0.0793, 0.2976, 0.2854], ["O", "4b", 0.3885, 0.2016, 0.7065]]}}, "values": {"formation_energy_eV_per_atom": -1.74, "energy_above_hull_meV_per_atom": 46, "cohesive_energy_eV_per_atom": 3.87, "band_gap_eV": 3.11, "gap_is_direct": true, "least_direct_gap_eV": 3.11, "density_g_per_cm3": 4.71, "volume_Å3_per_atom": 24.42, "magnetic_order": "none", "dimensions_of_bonding": 3, "is_polar": true, "nearest_neighbours_Å": {"As–O": 1.73, "Cs–O": 2.9}, "neighbours": {"Cs1": "6 O (2 at 3.05, 2 at 3.13 and 2 at 3.40 Å), 6 As at 3.77 to 4.21 Å and 4 Cs at 3.88 to 3.98 Å", "Cs2": "4 O (2 at 2.90 and 2 at 2.95 Å), 8 Cs at 3.85 to 3.98 Å and 2 As at 4.07 and 4.15 Å [CsO₄As₂ octahedron, uneven bonds, angles 85 to 95°; 2 more O at 4.18 Å]", "Cs3": "7 O (6 at 3.11 to 3.17 and 1 at 3.87 Å), 5 As at 3.68 to 4.00 Å and 5 Cs at 3.85 to 3.94 Å", "Cs4": "7 O at 2.97 to 3.27 Å", "As1 and As2": "3 O at 1.73 to 1.89 Å and 9 Cs at 3.60 to 4.21 Å", "O1": "2 As at 1.84 and 1.89 Å (150° apart) and 4 Cs (1 at 2.97, 2 at 3.40 and 1 at 3.87 Å)", "O2 and O3": "1 As at 1.73 Å and 5 Cs at 2.90 to 3.27 Å"}, "lowest_mixture_of_other_formulas": [{"formula": "Cs3AsO4", "space_group": "Pnma", "share_of_atoms": 0.909, "formation_energy_eV_per_atom": -1.923, "structure_is_from": "the Materials Project"}, {"formula": "Cs3As11", "space_group": "C2/c", "share_of_atoms": 0.053, "formation_energy_eV_per_atom": -0.371, "structure_is_from": "the Materials Project"}, {"formula": "Cs3As7", "space_group": "Pbca", "share_of_atoms": 0.038, "formation_energy_eV_per_atom": -0.496, "structure_is_from": "the Materials Project"}], "energy_above_that_mixture_meV_per_atom": 46}, "notes_on_the_results": {"notes": ["Through its 3 O, each As shares a corner with 1 As (As–O–As 150°). That count leaves out Cs.", "The relaxed crystal is itself among the listed phases, one built by analogy with a form of Cs₄Sb₂O₅.", "No moments survive from a start with parallel spins.", "The band gap is direct, at Γ."], "on_the_method": {"known_error": "On compounds with a large volume per atom in our tests, it missed measured formation enthalpies by 0.06 eV per atom and volumes by 1.7% on average. Its competing phases and elements may have used any of our builds. Put on one zero, their energies agreed within 0.13 meV per atom in nine of ten, but about one magnetic run in fifty ended in another state."}}, "run_times": {"relaxation_and_ground_state": ["The learned potential PET-MAD, first guess at the structure, which DFT may not use (11 atoms): 16 s on 4 vCPUs (AMD EPYC).", "r²SCAN+rVV10 single point (11 atoms, 36 k-points, spin-polarised): 10 s on 4 vCPUs (AMD EPYC).", "r²SCAN+rVV10 single point (11 atoms, 144 k-points): 11 s on 16 vCPUs (Intel Xeon).", "r²SCAN+rVV10 relaxation (11 atoms, 36 k-points, 7 steps): 18 s on 16 vCPUs (Intel Xeon).", "r²SCAN+rVV10 single point with band energies (11 atoms, 36 k-points, bands at 77 k-points): 10 s on 16 vCPUs (Intel Xeon).", "r²SCAN+rVV10 single point with band energies (11 atoms, 36 k-points, bands at 20 k-points): 12 s on 4 vCPUs (AMD EPYC).", "Together these used 13 vCPU-minutes."]}}